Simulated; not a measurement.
{"formula": "Pb3Bi(PO4)3", "space_group": "Cc", "property": "relaxed structure and ground state", "method": {"name": "HSEsol", "program": "dft", "in_general": "The crystal is relaxed with density functional theory in a plane-wave PAW code, using HSEsol, a hybrid of PBEsol with a quarter of exact exchange at short range, with spin. DFT starts from a learned potential's guess (PET-MAD or PET-OMat) where that lies near the starting structure, and from the starting structure too where the guess goes far. A few collinear magnetic orders are tried wherever a moment survives, and the relaxation keeps the starting symmetry unless such an order lowers it. All this is at 0 K, for perfectly ordered crystals, without zero-point energy, spin–orbit coupling, a Hubbard U or long-range dispersion forces. Here r²SCAN relaxes each crystal first and searches its magnetic orders. HSEsol then relaxes it again on a coarser k-mesh, and its energy is corrected to the usual mesh by the change that r²SCAN shows between the two. In HSE06, where we tested it, that leaves an error of about 2 meV per atom in an insulator, and up to 20 in a metal. Where both functionals give a crystal no moments and a gap of over 0.15 eV, and r²SCAN shows that the coarser mesh displaces its structure, that is corrected in the same way.", "caveats": ["Spin–orbit coupling, which is left out, may narrow this gap. In our tests on 266 insulators with bismuth, pooled over methods from PBE and r²SCAN to hybrids and G₀W₀, it took 0.45 eV off the gap in the median, and up to 1.7.", "HSEsol keeps HSE06's screening length, which HSE06's authors chose partly by its agreement with 13 solids' measured band gaps, and this crystal may have been among them.", "The real crystal is cubic, with Pb and Bi mixed on one site. This is an ordered model of it."]}, "structure": {"cell": {"a": 10.359, "b": 14.623, "c": 8.96, "beta": 125.25}, "sites": [["Pb", "4a", 0, 0.0045, 0], ["Pb", "4a", 0.082, 0.4276, 0.8561], ["Pb", "4a", 0.1043, 0.2526, 0.1985], ["Bi", "4a", 0.3325, 0.1673, 0.8515], ["P", "4a", 0.25, 0.3703, 0.6039], ["P", "4a", 0.3132, 0.0617, 0.4793], ["P", "4a", 0.4447, 0.3098, 0.2213], ["O", "4a", 0.0449, 0.1249, 0.6916], ["O", "4a", 0.0783, 0.3456, 0.4435], ["O", "4a", 0.1563, 0.0769, 0.2956], ["O", "4a", 0.2553, 0.4038, 0.7686], ["O", "4a", 0.2684, 0.3324, 0.0932], ["O", "4a", 0.2889, 0.0732, 0.6334], ["O", "4a", 0.305, 0.4459, 0.5351], ["O", "4a", 0.351, 0.2835, 0.655], ["O", "4a", 0.3717, 0.0377, -0.0039], ["O", "4a", 0.44, 0.1267, 0.507], ["O", "4a", 0.4701, 0.2116, 0.1802], ["O", "4a", 0.4974, 0.3192, 0.4191]], "relaxed_in": "HSEsol", "starting_structure": "a calculated one from the Materials Project", "before_relaxation": {"space_group": "Cc", "cell": {"a": 10.587, "b": 14.959, "c": 9.133, "beta": 125.32}, "sites": [["Pb", "4a", 0, 0.0028, 0], ["Pb", "4a", 0.0849, 0.427, 0.8633], ["Pb", "4a", 0.1113, 0.2498, 0.2033], ["Bi", "4a", 0.339, 0.1659, 0.8565], ["P", "4a", 0.2539, 0.3718, 0.611], ["P", "4a", 0.3186, 0.0629, 0.4808], ["P", "4a", 0.4476, 0.31, 0.2259], ["O", "4a", 0.0512, 0.1249, 0.7032], ["O", "4a", 0.0855, 0.3457, 0.4472], ["O", "4a", 0.168, 0.0782, 0.293], ["O", "4a", 0.2547, 0.4061, 0.771], ["O", "4a", 0.2728, 0.3321, 0.095], ["O", "4a", 0.2838, 0.076, 0.6251], ["O", "4a", 0.3099, 0.4476, 0.5456], ["O", "4a", 0.3568, 0.2863, 0.668], ["O", "4a", 0.3775, 0.0361, 0.0036], ["O", "4a", 0.448, 0.1262, 0.515], ["O", "4a", 0.4724, 0.2127, 0.1838], ["O", "4a", 0.4931, 0.3193, 0.42]]}}, "values": {"volume_Å3_per_atom": 14.58, "density_g_per_cm3": 6.68, "formation_energy_eV_per_atom": -2.015, "band_gap_eV": 5.08, "least_direct_gap_eV": 5.11, "magnetic_order": "none"}, "notes_on_the_results": {"notes": ["Relaxed Pb₃Bi(PO₄)₃: space group Cc, 38 atoms in the primitive cell, 14.58 Å³ per atom, 6.68 g/cm³", "Neighbours: Pb1, Pb2 and Pb3 have 6 O at 2.32 to 2.75 Å [more O from 3.29 Å]. Bi has 6 O (3 at 2.19 to 2.21 and 3 at 2.51 to 2.53 Å). P1, P2 and P3 have 4 O at 1.52 to 1.55 Å. O1, O8 and O11 have 1 P at 1.54 Å, 1 Pb at 2.41 to 2.48 Å and 1 Bi at 2.51 to 2.53 Å. O2, O6 and O9 have 1 P at 1.55 Å, 1 Bi at 2.19 to 2.21 Å (P–O–Bi 143 to 146°) and 1 Pb at 2.70 to 2.75 Å. O3, O4 and O10 have 1 P at 1.52 to 1.53 Å and 2 Pb at 2.36 to 2.66 Å. O5, O7 and O12 have 1 P at 1.53 Å and 2 Pb (1 at 2.32 to 2.33 and 1 at 2.64 to 2.67 Å). The shortest Pb–Pb distance is 3.90 Å and Pb–Bi 3.94 Å.", "Formation energy: −2.015 eV per atom, from fcc Pb (space group Fm-3m), rhombohedral Bi (space group R-3m), black P (space group Cmce; measured enthalpies usually start from red P or else from white P, which lies higher) and O₂ molecules.", "Magnetism: no moments.", "r²SCAN had relaxed the crystal to 14.87 Å³ per atom.", "Band gap (HSEsol): 5.08 eV, indirect, from the zone-boundary point k = (1, 0, −0.5) to a point near k = (0.06, 0.58, 0.26). At their nearest, the two edges' k-points lie 0.26 Å⁻¹ apart. The least direct gap is 5.11 eV, at a point near k = (0.93, 0, −0.53). Spin–orbit coupling, which is left out, may narrow this gap. In our tests on 266 insulators with bismuth, pooled over methods from PBE and r²SCAN to hybrids and G₀W₀, it took 0.45 eV off the gap in the median, and up to 1.7. On this structure r²SCAN's gap is 4.39 eV, and its least direct gap is 4.42 eV. Here k is in the reciprocal axes of the conventional cell."]}, "run_times": {"this_calculation": ["The learned potential PET-MAD, first guess at the structure, which DFT may not use (38 atoms): 12 s on 4 vCPUs (Intel Xeon).", "r²SCAN single point, 3 runs (38 atoms): from 20 s (4×4×4 k-mesh) to 30 s (3×3×3 k-mesh, spin-polarised) on 16 vCPUs (AMD EPYC), summing to 72 s.", "r²SCAN single point (38 atoms, 8 k-points): 17 s on 4 vCPUs (AMD EPYC).", "r²SCAN relaxation (38 atoms, 3×3×3 k-mesh, 5 steps): 31 s on 16 vCPUs (AMD EPYC).", "HSEsol relaxation (38 atoms, 8 k-points, 8 steps): 19 min on 16 vCPUs (AMD EPYC).", "r²SCAN single point with band energies, 3 runs (38 atoms, 3×3×3 k-mesh): from 18 s (bands at 20 k-points) to 26 s (bands at 49 k-points) on 16 vCPUs (AMD EPYC), summing to 68 s.", "HSEsol single point with band energies (38 atoms, 16 k-points, bands at 2 k-points): 4.8 min on 16 vCPUs (AMD EPYC).", "Together these used 7.1 vCPU-hours."]}}